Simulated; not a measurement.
{"film": "CuAl", "face": "η₂-CuAl(001)", "precursor": "Cu(P(CH3)3)Cp", "co_reactants": ["AlH(CH3)2"], "abbreviations": {"CpH": "cyclopentadiene, C5H6", "Cp": "cyclopentadienyl, C5H5"}, "about": "A calculated cycle of thermal atomic layer deposition (ALD), in growth on one face of the film itself, so it says nothing of nucleation on another material. Its values are calculated, and use a measurement only where they say so. The precursor and the process may never have been tried, and volatility wasn't calculated. * marks an adsorbed species, (g) a gas and (s) a solid. Formulas show which atoms are joined, and no multiple bonds.", "caveat": "In rev-vdW-DF2's tests of this slab with Cl, CO and an adatom, a finer k-mesh than the energies' moved an energy of adsorption by up to 0.02 eV (1.6%), a wider cell (where the site was the same) by 0.01 eV (1.1%), and more held layers by 0.05 eV (3.6%), where the percentages are of those energies' mean size. The film is taken to be this form of the crystal, though it may grow in another, or be amorphous.", "series": ["Thermal ALD on η₂-CuAl(001) with AlH(CH3)2, in which the metal's precursor changes", "Thermal ALD on η₂-CuAl(001) from Cu(P(CH3)3)Cp, in which the co-reactant changes", "Thermal ALD from Cu(P(CH3)3)Cp and AlH(CH3)2, in which the film or its face changes"], "conditions": "Cu(P(CH3)3)Cp at 10 Pa for 2 s, then AlH(CH3)2 at 100 Pa for 10 s, each followed by 5 s in vacuum. Single AlH(CH3)2 units are in equilibrium with larger molecules, which are taken to land as such units with no barrier.", "method": {"slab": "The slab was cut from the crystal at rev-vdW-DF2's lattice (a = 12.064, b = 4.085, c = 6.914 Å), and is 11.3 Å thick, with its lowest 70% of atoms held and Al and Cu outermost. That cell is monoclinic, with β = 124.9°. In rev-vdW-DF2 it had the lowest surface energy of 43 endings of 6 low-index faces that aren't polar, each in its smallest cell, at chemical potentials midway between those of the film's equilibria with its two neighbouring solids.", "dft": "Plane-wave PAW DFT in our DFT code. Each adsorbed fragment and each step was calculated alone on a slab about 11 to 14 Å wide. Learned potentials proposed poses and paths, and rev-vdW-DF2 gave the structures and the adsorbates' harmonic vibrations. r²SCAN+rVV10, optB88-vdW and RPBE are single points on those. optB88-vdW is close kin to rev-vdW-DF2, so their agreement shows little. RPBE has no dispersion, and can leave a molecule unbound on those structures, which acts as a false barrier to its landing, so its kinetics means little for bulky precursors.", "network": "The steps were listed by rule: the loss of each ligand, the scissions of small fragments, chosen transfers of H and of ligands, and the ways to volatile products. A step outside that list may be faster. A metal complex or silane that any of our cycles doses is taken only in the pose in which it lands, even where a step makes it on the face. Some have a form that is lower by 0.2 to about 2 eV, so such a step can be far too slow. A larger ligand breaks down only by the one or two routes that a rough search with the learned potential PET-MAD found easiest, and takes H in one order. That choice matters: for one Ru precursor, adding other cycles' carbon fragments cut the growth 7 to 600 times, and the precursor's own deposition thousands of times. The co-reactant by itself runs on all this cycle's steps, which depend on the precursor's ligands, so its own deposit, and whether growth counts as self-limited, can differ greatly between cycles on one face.", "rates": "Harmonic transition-state theory, on the adsorbates' own modes less a saddle's lowest, with those under 50 cm⁻¹ raised to that, and ideal gases with their full entropy. There's no tunnelling, and equivalent paths count once. Diffusion and a molecule's landing in its adsorbed state are assumed to have no barrier. An atom joins or leaves a solid, with no barrier, as a bare adatom. On a flat face a lone one usually lies well above the solid, so the last ligand may leave more easily at a real step or island. A metal atom can also do so with one of the face's O, as at a kink, and in a further run with one halogen. Either can give etching, which may or may not be real. Where DFT's layers of a compound film's own elements, or of Al or Zn, gather into islands, atoms also pass straight between those and the solids, which can speed etching as well as growth, though a step's values are a lone adatom's. Other atoms first have to leave theirs.", "simulation": "Our own mean-field rate equations, with 15 sites a nm² and nothing fitted to measurements, ran from the clean face for up to 100 cycles. Residues can go on building up for thousands, so even a growth that isn't marked as still changing may later fall, or stop. By-products never return, one with a metal, Si or B but no C or H leaves no faster than its vapour pressure in that functional allows (where it isn't also a reactant, and the calculated solids and 100 Pa of O2 can make it up; RPBE's is often many powers of ten above the others', and can give false etching), and the face keeps its structure. In a cycle, residues stay on top and block the face, and a solid that their chemical potentials favour is only noted. The precursor was also run by itself, on the steps that all its cycles on this face share, and once more with its metal's carbides, nitrides, oxides and phosphides free to grow and one atomic layer of the film within reach. Any carbon of its own can also become graphite, with no barrier, in a third such run, and in no other. In those three its own O, and its N except on a nitride, are crowded as its other fragments are. No other solid has a surface of its own, so the model can miss the growth of an oxide that ends a real window. The cycles ended sooner only where they repeated exactly, or were very slow to integrate. Any others are marked as still changing if their deposit varied by over 5% plus 0.005 atoms a nm² in the last 30, unless they swing. A swing's mean can depend on the time steps. The metal and each calculated compound of the film's two elements can grow, with no barrier to nucleation or to mixing, though a bare metal atom reaches a compound only through its pure solid, and one atomic layer of the earlier film can react in each cycle, or in the whole of a reactant's run by itself. Many windows rest on that depth. Bare foreign adatoms that are under 1e-20 a site name no solid, unless the face also holds islands of them, or bare carbon chains.", "crowding": "A fragment's binding weakens as in DFT's layers of it, or of one with the same two or more atoms other than H, and steeply beyond the densest, which a small cell can make too sharp for a large ligand. Any other, and NH3, is raised by the layer's spreading pressure times its van der Waals footprint, and if it's volatile by at most its binding. Any attraction in DFT's layers is left out, unless single atoms gather into islands. A gas with a calculated vapour pressure counts as volatile above 1e-4 Pa, a sharp switch that can itself start or stop the growth. Only this cycle's own layers lend their curves, so another cycle on this face may crowd the same fragment differently. A molecule that may lie on top of the layer takes almost no room, so one that evaporates slowly can pile up past a layer. A metal complex's saddle is raised as its reactants are, and any other by the mean of its two sides. There are no hydrogen bonds between unlike species, so NH3 and H2O are hindered too much. In 5678 of our rev-vdW-DF2 calculations of a fragment or a saddle in a layer of another, made after this rule was chosen, the mean rise was 0.52 eV, and 0.80 eV by this rule, whose mean error was 0.50 eV (77% of the rises' mean size). 40% of those layers were of O, CO, Cl or F, and 75% on pure metals. A full layer can jam, since a step's products need their whole size in it, which can give a false lack of growth. Growth can be very sensitive to those sizes: making one residue 7% smaller cut one cycle's a hundredfold, and giving fragments that differ only in H their own sizes, in place of one, moved some onsets by over 200 K, in several functionals alike. The model also assumes that H crowds only H, that bare metal atoms crowd only each other, that a co-reactant's own O, N, halogen, Si, B, Al or Zn species crowd only each other (but for O beside a halide or oxide precursor), and that all the rest crowd each other. In DFT's layers those groups do crowd each other. The assumption stands in for a real layer's defects and for reactions on top of it, so the groups' amounts can add up to more than a real face holds. One further run has a single group. Where a layer was calculated in two cells, and its lone fragment binds more strongly in the wider one than in the narrower, that gain is left out, as is any smaller repulsion."}, "checks_against_measurements": ["This model missed our pass mark against published processes (70% of each outcome right, and temperatures within 50 K, better than guessing their median and 75% in order). So did an earlier version, whose cases guided its changes. It ran at its own doses, on flat faces, and is fitted to no case, but wasn't built blind to any. Growth counted, self-limited or not, at any temperature that the paper tried, unless one foreign solid stayed favoured. The figures are rev-vdW-DF2's. Its new cases are too few for a pass. Of 6 processes that grew the metal, it grew it in 3, but all of those are just old cases with one more dose. In 6 that grew an oxide or a nitride, it grew no metal, but nothing else either. For 7 precursors, its temperatures of decomposition were a mean 219 K from the published ones (42% of the absolute temperature; +162 K with its sign), or 120 K (23%; +40 K) if their carbon can become graphite, against 85 K for guessing their median. Many of the published ones are only upper bounds, and one is disputed. On the old cases, which are no test of the changes, it grew the metal in 19 of the 24 that did (RPBE in 4, and rev-vdW-DF2 in 2 if every adsorbate crowds every other), and wrongly in 3 of the 11 that didn't. It was off by 78 K (16%; +58 K) in 18 lowest reported temperatures of growth, against 47 K for guessing, and by 267 K (50%; +255 K) in 8 of decomposition, or 126 K (24%; +37 K) with graphite, against 86 K. Temperatures outside 50 to 650 °C count as those ends, and without graphite 9 of the 15 precursors didn't decompose below 650 °C. Most of the processes that grew the metal burn the ligands of Ru, Rh or Ir, and none confirms the model's growth from a chloride, or of a silicide or an aluminide.", "The model also missed our pass mark on published processes for Co, Cu, Ni, Pt, W and four nitrides, with no silicide or aluminide among them. They were listed beforehand, but the model was then changed after runs on closely related cycles, and a few weren't calculated. In rev-vdW-DF2 it grew the metal in 13 of 15 that did (7 if every adsorbate crowds every other, and 4 in RPBE), though two of those were only a Cu precursor's own decomposition. The count stayed at 13 until more of nitrogen's steps were added, which made it 14, but that came after these results had been seen, so the gain is no test. It grew the metal in just 2 of 12 more that had been set aside as poorer tests. It grew a conducting nitride in 2 of 10 that did, and only from 450 °C. Of 28 that gave an oxide, another nitride or nothing, it wrongly grew the conductor in 11 (4 with that crowding), and nothing in 14. With O₂ or O₃ as the only co-reactant, all 12 processes of Co, Cu, Ni and W really gave oxides, but it gave the metal in 7. It was off by a mean 122 K (23% of the absolute temperature; +89 K with its sign) in 11 lowest reported temperatures of growth, most of all on the nitrides, against 79 K for guessing their median. In 11 temperatures of decomposition, many only bounds and none on Cu or Ni, it was off by 264 K (51%; +264 K), or 135 K (26%; +84 K) with graphite, against 66 K. Those figures count as 650 °C the 2 that didn't grow below that, and the 7 that didn't decompose (1 with graphite).", "Against the tabulated enthalpies of 26 whole reactions of 12 precursors (halides, carbonyls and RuO₄), for each molecule of precursor, the mean absolute error was 1.57 eV (47% of the mean size) in rev-vdW-DF2, 1.59 (47%) in r²SCAN+rVV10, 1.94 (57%) in optB88-vdW and 1.76 (52%) in RPBE. Every one was too far uphill in every method, so the methods' spread doesn't show this error. VASP repeated three of them in all but RPBE, and was a further 0.05 to 0.36 eV uphill (2% to 13% of the error). In rev-vdW-DF2, 93 differences between them of over 0.3 eV (5.1 on average) were 15% off, and 95% had the right sign. So rev-vdW-DF2 missed our pass mark (0.5 eV and 15%). For 3 that burn two precursors' ligands, the mean absolute error was 5.53 eV (8.9% of the mean size) in rev-vdW-DF2, 4.46 (7.1%) in r²SCAN+rVV10, 5.67 (9.1%) in optB88-vdW and 4.88 (7.8%) in RPBE. So rev-vdW-DF2 missed our pass mark (the same).", "Against 15 barriers of small molecules on Ru, Rh, Ir and NiAl, derived from measurements (three are those of functionals that match molecular beams, one of them RPBE), the mean absolute error was 0.41 eV (46% of the mean size) in rev-vdW-DF2, 0.50 (55%) in r²SCAN+rVV10, 0.35 (39%) in optB88-vdW and 0.16 (18%) in RPBE. On average rev-vdW-DF2 put the 7 from the gas 0.56 eV (77%) too low, the 5 splittings on the surface 0.29 eV (31%) too low and the 3 recombinations 0.28 eV (22%) too high. In rev-vdW-DF2, 29 differences between them of over 0.2 eV (0.87 on average) were 58% off, and 86% had the right sign. So rev-vdW-DF2 missed our pass mark (0.2 eV and 25%, with differences under 50% off and 85% right in sign). RPBE met it. Trends between faces are barely tested. No measured case had a halogen, a precursor or a large ligand, or was on Mo or a silicide.", "Against 9 binding energies of H, O and small molecules on Ru, Rh and Ir, derived from measurements, the mean absolute error was 0.33 eV (29% of the mean size) in rev-vdW-DF2, 0.49 (43%) in r²SCAN+rVV10, 0.33 (29%) in optB88-vdW and 0.29 (25%) in RPBE. In rev-vdW-DF2, all of them were too strong. RPBE's error is mostly that of NH₃ and two alkanes, which it binds too weakly or not at all. In rev-vdW-DF2, 7 differences between them of over 0.2 eV (0.61 on average) were 25% off, and 100% had the right sign. So rev-vdW-DF2 missed our pass mark (0.2 eV and 25%, with differences under 50% off and 85% right in sign). Trends between faces are barely tested. No measured case had a halogen, a precursor or a large ligand, or was on Mo or a compound."], "this_network": {"fragments": 70, "steps": {"with a saddle": 87, "with no saddle on their lowest proposed path": 3, "with an estimated top": 1}, "layers": 13}, "how_steps_are_given": "Each functional's list is the reaction energy and the barrier (electronic, in eV), and log10 of the rate constant per second at 200, 300 and 400 °C. All are for the bare face, and count from reactants that lie apart, so crowding changes them. A rate is the constant times each reactant's coverage, and a landing's is for one site at its dose's pressure. The bonds and the prefactor are rev-vdW-DF2's, and the prefactor goes with the electronic barrier at 300 °C. The lists of fastest steps rank only scissions, chosen transfers and desorption, and not additions or most other reverse steps, which may be faster.", "cycle": {"simulation": "rev-vdW-DF2's at 50 °C", "outcome": "self-limited growth, off the film's composition; a dose converts or removes nearly all of the main solid within reach, so the amounts may depend on that assumed depth", "its last cycle's balance for each Cu atom, to two figures, without traces but with side reactions, which an endless supply of gas can make huge": "Cu(P(CH3)3)Cp(g) + 0.81 [AlH(CH3)2]2(g) + 0.093 AlH(CH3)2(g) → 0.11 Cu9Al4(s) + 0.049 CuAl(s) + 0.39 Al(CH3)2Cp(g) + 0.94 Al(CH3)3(g) + 0.61 CpH(g) + P(CH3)3(g) + 0.6 H2(g)", "route": "One closed route along that cycle's net flows, for one unit of Cu9Al4. Others run beside it, so its net reaction needn't be the balance.", "net": {"reaction": "9 Cu(P(CH3)3)Cp(g) + 15/2 [AlH(CH3)2]2(g) → Cu9Al4(s) + 3 Al(CH3)2Cp(g) + 8 Al(CH3)3(g) + 6 CpH(g) + 9 P(CH3)3(g) + 9/2 H2(g)", "electronic energy, and free energy at 200, 300 and 400 °C with each gas at 1 bar, in eV": {"rev-vdW-DF2": [-2.0, -11.72, -13.61, -15.47], "r²SCAN+rVV10": [-1.29, -11.01, -12.9, -14.76], "optB88-vdW": [-1.29, -11.01, -12.9, -14.76], "RPBE": [-2.29, -12.01, -13.9, -15.76]}, "agreement": "The functionals agree on the sign at 300 °C, where they differ by up to 1.00 eV, or 8% of its mean size.", "by_other_methods": {"about": "Enthalpy at 298 K, partly from measurement. The gases and the solid's free atoms are in each method, in Gaussians, with rev-vdW-DF2's vibrations. The atoms condense by their elements' measured enthalpies of sublimation (CRC Handbook, 2000), and a compound forms from its elements in rev-vdW-DF2. It has no spin–orbit coupling, whose lowering of a heavy atom would put deposition further downhill. No rate or simulation uses it. Against the tabulated enthalpies of 12 reductions of gaseous halides and oxides by H₂, the mean absolute error was 0.46 eV (20% of the mean size) in ωB97M-V, 0.55 (23%) in ωB97M(2) and 0.35 (15%) in CCSD(T). So ωB97M-V missed our pass mark (0.5 eV and 15%). On the 26 reactions by which the slabs' methods were checked, the mean absolute error was 0.72 eV (21% of the mean size) in ωB97M-V, 0.85 (25%) in ωB97M(2) and 0.32 (9.4%) in CCSD(T). On the 3 that burn ligands, the mean absolute error was 1.68 eV (2.7% of the mean size) in ωB97M-V, 1.68 (2.7%) in ωB97M(2) and 0.32 (2.1%) in CCSD(T) (on the 1 that gave a value). No scored case had Rh or Ir.", "enthalpy_at_25_°C_eV": {"CCSD(T)": 3.53, "ωB97M-V": -1.26, "ωB97M(2)": 3.7}}}, "doses": [{"dose": "Cu(P(CH3)3)Cp", "sum": "9 Cu(P(CH3)3)Cp(g) + 3 AlH2(CH3)* + 3 CH3* → 9 Cu(s) + 3 Al(CH3)2Cp(g) + 6 CpH(g) + 9 P(CH3)3(g)", "steps": [{"step": "Cu(P(CH3)3)Cp(g) → Cu(P(CH3)3)(Cp)*", "times": "9", "rev-vdW-DF2": [-1.92, 0.0, 3.8, 3.7, 3.7], "r²SCAN+rVV10": [-2.04, 0.0, 3.8, 3.7, 3.7], "optB88-vdW": [-2.07, 0.0, 3.8, 3.7, 3.7], "RPBE": [-0.37, 0.0, 1.8, 1.3, 1.0]}, {"step": "Cu(P(CH3)3)(Cp)* → Cu(Cp)* + P(CH3)3*", "times": "9", "rev-vdW-DF2": [-0.53, 0.11, 11.2, 11.4, 11.6], "r²SCAN+rVV10": [-0.66, 0.15, 10.8, 11.1, 11.3], "optB88-vdW": [-0.48, 0.09, 11.4, 11.6, 11.7], "RPBE": [-0.73, 0.21, 10.2, 10.6, 10.8], "bonds_at_the_saddle": "Cu–P 2.59 Å", "log10_prefactor": 12.4}, {"step": "Cu(Cp)* → Cu* + (Cp)*", "times": "9", "rev-vdW-DF2": [0.07, 0.45, 7.4, 8.2, 8.8], "r²SCAN+rVV10": [0.45, 0.76, 4.2, 5.5, 6.5], "optB88-vdW": [-0.06, 0.34, 8.6, 9.2, 9.6], "RPBE": [0.24, 0.64, 5.5, 6.6, 7.4], "bonds_at_the_saddle": "Cu–C 2.72 Å", "log10_prefactor": 12.2}, {"step": "P(CH3)3* → P(CH3)3(g)", "times": "9", "rev-vdW-DF2": [1.37, 1.37, 2.6, 5.0, 6.5], "r²SCAN+rVV10": [1.52, 1.52, 1.0, 3.6, 5.4], "optB88-vdW": [1.42, 1.42, 2.0, 4.5, 6.1], "RPBE": [0.62, 0.62, 10.6, 11.5, 12.1], "log10_prefactor": 17.0}, {"step": "AlH2(CH3)* → AlH(CH3)* + H*", "times": "3", "rev-vdW-DF2": [0.17, 0.64, 7.3, 8.4, 9.2], "r²SCAN+rVV10": [0.34, 0.77, 5.9, 7.2, 8.2], "optB88-vdW": [0.12, 0.66, 7.0, 8.2, 9.0], "RPBE": [0.14, 0.64, 7.2, 8.3, 9.1], "bonds_at_the_saddle": "Al–H 2.45 Å", "log10_prefactor": 14.0}, {"step": "AlH(CH3)* + CH3* → AlH(CH3)2*", "times": "3", "note": "Its lowest proposed path had no saddle. Any further barrier is the height of a pose on that path over the lowest one.", "rev-vdW-DF2": [0.3, 0.5, 7.8, 8.8, 9.5], "r²SCAN+rVV10": [0.08, 0.4, 8.8, 9.6, 10.2], "optB88-vdW": [0.39, 0.53, 7.4, 8.5, 9.2], "RPBE": [0.43, 0.52, 7.3, 8.2, 8.8], "log10_prefactor": 13.1}, {"step": "AlH(CH3)2* → Al(CH3)2* + H*", "times": "3", "rev-vdW-DF2": [0.24, 0.68, 6.6, 7.8, 8.6], "r²SCAN+rVV10": [0.39, 0.74, 5.9, 7.2, 8.2], "optB88-vdW": [0.2, 0.74, 5.9, 7.2, 8.2], "RPBE": [0.26, 0.75, 5.8, 7.2, 8.1], "bonds_at_the_saddle": "Al–H 2.62 Å", "log10_prefactor": 13.7}, {"step": "Al(CH3)2* + (Cp)* → Al(CH3)2(Cp)*", "times": "3", "rev-vdW-DF2": [0.24, 0.34, 7.9, 8.4, 8.8], "r²SCAN+rVV10": [0.18, 0.41, 7.2, 7.9, 8.4], "optB88-vdW": [0.21, 0.29, 8.4, 8.9, 9.2], "RPBE": [0.23, 0.49, 6.4, 7.2, 7.7], "bonds_at_the_saddle": "Al–C 3.32 Å", "log10_prefactor": 11.5}, {"step": "Al(CH3)2(Cp)* → Al(CH3)2Cp(g)", "times": "3", "rev-vdW-DF2": [1.55, 1.55, 2.6, 5.4, 7.3], "r²SCAN+rVV10": [1.69, 1.69, 1.2, 4.2, 6.2], "optB88-vdW": [1.63, 1.63, 1.8, 4.6, 6.6], "RPBE": [0.24, 0.24, 13.0, 13.1, 13.1], "log10_prefactor": 19.0}, {"step": "(Cp)* + H* → CpH*", "times": "6", "rev-vdW-DF2": [-0.22, 0.65, 5.3, 6.4, 7.2], "r²SCAN+rVV10": [-0.29, 0.68, 5.0, 6.2, 7.0], "optB88-vdW": [-0.17, 0.67, 5.2, 6.3, 7.2], "RPBE": [-0.17, 0.65, 5.4, 6.5, 7.3], "bonds_at_the_saddle": "C–H 1.70 Å", "log10_prefactor": 12.2}, {"step": "CpH* → CpH(g)", "times": "6", "rev-vdW-DF2": [1.64, 1.64, 1.1, 4.0, 6.1], "r²SCAN+rVV10": [1.73, 1.73, 0.2, 3.3, 5.4], "optB88-vdW": [1.73, 1.73, 0.2, 3.3, 5.4], "RPBE": [0.63, 0.63, 11.9, 13.0, 13.1], "log10_prefactor": 18.5}, {"step": "Cu* → Cu(s)", "times": "9", "reaction_energy_eV": {"rev-vdW-DF2": -0.56, "r²SCAN+rVV10": -0.84, "optB88-vdW": -0.5, "RPBE": -0.47}}]}, {"dose": "AlH(CH3)2", "sum": "9 Cu(s) + 15/2 [AlH(CH3)2]2(g) → Cu9Al4(s) + 8 Al(CH3)3(g) + 3 AlH2(CH3)* + 9/2 H2(g) + 3 CH3*", "steps": [{"step": "[AlH(CH3)2]2(g) → 2 AlH(CH3)2*", "times": "15/2", "rev-vdW-DF2": [-1.96, 0.0, 4.8, 4.4, 2.9], "r²SCAN+rVV10": [-2.32, 0.0, 4.9, 4.8, 4.2], "optB88-vdW": [-1.93, 0.0, 4.8, 4.5, 3.1], "RPBE": [-0.69, 0.0, 4.7, 3.1, 1.2]}, {"step": "AlH(CH3)2* → Al(CH3)2* + H*", "times": "8", "values": "as above"}, {"step": "AlH(CH3)2* → AlH(CH3)* + CH3*", "times": "7", "note": "Its lowest proposed path had no saddle. Any further barrier is the height of a pose on that path over the lowest one.", "rev-vdW-DF2": [-0.3, 0.2, 12.0, 12.5, 12.8], "r²SCAN+rVV10": [-0.08, 0.32, 10.7, 11.4, 11.9], "optB88-vdW": [-0.39, 0.14, 12.6, 13.0, 13.1], "RPBE": [-0.43, 0.09, 13.0, 13.1, 13.1], "log10_prefactor": 14.2}, {"step": "AlH(CH3)* → Al(CH3)* + H*", "times": "4", "rev-vdW-DF2": [0.35, 0.82, 5.1, 6.6, 7.7], "r²SCAN+rVV10": [0.52, 0.92, 4.0, 5.7, 6.9], "optB88-vdW": [0.3, 0.86, 4.7, 6.3, 7.4], "RPBE": [0.29, 0.81, 5.3, 6.7, 7.8], "bonds_at_the_saddle": "Al–H 2.55 Å", "log10_prefactor": 13.8}, {"step": "AlH(CH3)* + H* → AlH2(CH3)*", "times": "3", "rev-vdW-DF2": [-0.17, 0.47, 8.3, 9.2, 9.8], "r²SCAN+rVV10": [-0.34, 0.43, 8.7, 9.5, 10.1], "optB88-vdW": [-0.12, 0.55, 7.4, 8.5, 9.1], "RPBE": [-0.14, 0.51, 7.9, 8.8, 9.4], "bonds_at_the_saddle": "Al–H 2.45 Å", "log10_prefactor": 13.3}, {"step": "Al(CH3)* → Al* + CH3*", "times": "4", "rev-vdW-DF2": [-0.15, 0.39, 7.7, 8.5, 9.0], "r²SCAN+rVV10": [-0.12, 0.43, 7.3, 8.1, 8.7], "optB88-vdW": [-0.17, 0.39, 7.8, 8.5, 9.0], "RPBE": [0.01, 0.63, 5.2, 6.3, 7.1], "bonds_at_the_saddle": "Al–C 3.16 Å", "log10_prefactor": 11.9}, {"step": "Al(CH3)2* + CH3* → Al(CH3)3*", "times": "8", "rev-vdW-DF2": [0.28, 0.33, 8.5, 9.1, 9.6], "r²SCAN+rVV10": [0.12, 0.24, 9.6, 10.0, 10.3], "optB88-vdW": [0.32, 0.35, 8.4, 9.0, 9.5], "RPBE": [0.28, 0.32, 8.7, 9.3, 9.7], "bonds_at_the_saddle": "Al–C 2.78 Å", "log10_prefactor": 12.1}, {"step": "Al(CH3)3* → Al(CH3)3(g)", "times": "8", "rev-vdW-DF2": [1.25, 1.25, 5.7, 7.9, 9.4], "r²SCAN+rVV10": [1.51, 1.51, 2.9, 5.6, 7.4], "optB88-vdW": [1.26, 1.26, 5.6, 7.8, 9.3], "RPBE": [0.37, 0.37, 13.0, 13.1, 13.1], "log10_prefactor": 18.9}, {"step": "2 H* → H2*", "times": "9/2", "rev-vdW-DF2": [0.36, 0.85, 4.6, 6.1, 7.2], "r²SCAN+rVV10": [0.34, 0.98, 3.3, 5.0, 6.2], "optB88-vdW": [0.46, 0.93, 3.8, 5.4, 6.6], "RPBE": [0.26, 0.89, 4.3, 5.8, 6.9], "bonds_at_the_saddle": "H–H 0.97 Å", "log10_prefactor": 13.6}, {"step": "H2* → H2(g)", "times": "9/2", "rev-vdW-DF2": [0.05, 0.05, 12.0, 12.0, 11.9], "r²SCAN+rVV10": [0.05, 0.05, 12.1, 12.0, 11.9], "optB88-vdW": [0.06, 0.06, 11.9, 11.9, 11.8], "RPBE": [-0.01, 0.0, 12.7, 12.5, 12.4], "log10_prefactor": 12.4}, {"step": "2/3 Cu(s) + Al* → 1/3 Cu2Al3(s)", "times": "27/2", "reaction_energy_eV": {"rev-vdW-DF2": -0.43, "r²SCAN+rVV10": -0.69, "optB88-vdW": -0.33, "RPBE": -0.49}}, {"step": "9/19 Cu2Al3(s) → 2/19 Cu9Al4(s) + Al*", "times": "19/2", "reaction_energy_eV": {"rev-vdW-DF2": 0.26, "r²SCAN+rVV10": 0.51, "optB88-vdW": 0.18, "RPBE": 0.31}}]}]}, "competing_reactions": {"fastest_steps_of_each_reactant_and_ligand": {"Cu(P(CH3)3)(Cp)*": [{"step": "Cu(P(CH3)3)(Cp)* → Cu(P(CH3)3)* + (Cp)*", "note": "Its lowest proposed path had no saddle. Any further barrier is the height of a pose on that path over the lowest one.", "rev-vdW-DF2": [-0.8, 0.0, 13.0, 13.1, 13.1], "r²SCAN+rVV10": [-0.7, 0.0, 13.0, 13.1, 13.1], "optB88-vdW": [-0.82, 0.0, 13.0, 13.1, 13.1], "RPBE": [-0.92, 0.0, 13.0, 13.1, 13.1], "log10_prefactor": 13.1}, {"step": "Cu(P(CH3)3)(Cp)* → Cu(Cp)* + P(CH3)3*", "values": "as above"}, {"step": "Cu(P(CH3)3)(Cp)* + H* → Cu(P(CH3)3)* + CpH*", "note": "Its top is the highest of several saddles.", "rev-vdW-DF2": [-1.02, 0.64, 6.3, 7.4, 8.1], "r²SCAN+rVV10": [-0.99, 0.71, 5.5, 6.7, 7.6], "optB88-vdW": [-0.99, 0.63, 6.4, 7.4, 8.2], "RPBE": [-1.08, 0.6, 6.7, 7.7, 8.4], "bonds_at_the_saddle": "Cu–C 2.48 Å, C–H 1.68 Å", "log10_prefactor": 13.0}, {"step": "Cu(P(CH3)3)(Cp)* → Cu(P(CH3)3)Cp(g)", "rev-vdW-DF2": [1.92, 1.92, -1.5, 1.9, 4.2], "r²SCAN+rVV10": [2.04, 2.04, -2.8, 0.8, 3.4], "optB88-vdW": [2.07, 2.07, -3.1, 0.6, 3.1], "RPBE": [0.37, 0.37, 13.0, 13.1, 13.1], "log10_prefactor": 18.8}], "AlH(CH3)2*": [{"step": "AlH(CH3)2* → AlH(CH3)* + CH3*", "values": "as above"}, {"step": "AlH(CH3)2* → Al(CH3)2* + H*", "values": "as above"}, {"step": "AlH(CH3)2* → AlH(CH3)2(g)", "rev-vdW-DF2": [1.75, 1.75, 0.3, 3.3, 5.5], "r²SCAN+rVV10": [2.03, 2.03, -2.7, 0.9, 3.4], "optB88-vdW": [1.75, 1.75, 0.3, 3.4, 5.5], "RPBE": [1.03, 1.03, 8.1, 9.8, 10.9], "log10_prefactor": 18.8}], "P(CH3)3*": [{"step": "P(CH3)3* → P(CH3)3(g)", "values": "as above"}, {"step": "P(CH3)3* → P(CH3)2* + CH3*", "rev-vdW-DF2": [-0.59, 1.73, -4.1, -1.0, 1.2], "r²SCAN+rVV10": [-0.48, 1.98, -6.8, -3.2, -0.7], "optB88-vdW": [-0.68, 1.69, -3.8, -0.7, 1.4], "RPBE": [-0.58, 1.86, -5.6, -2.2, 0.2], "bonds_at_the_saddle": "C–P 2.41 Å", "log10_prefactor": 14.2}], "(Cp)*": [{"step": "(Cp)* → cyclo[CCHCHCHCH]* + H*", "rev-vdW-DF2": [0.1, 1.41, -0.6, 1.7, 3.4], "r²SCAN+rVV10": [0.19, 1.52, -1.7, 0.8, 2.6], "optB88-vdW": [0.0, 1.41, -0.5, 1.8, 3.4], "RPBE": [0.16, 1.37, -0.2, 2.1, 3.7], "bonds_at_the_saddle": "C–H 1.66 Å", "log10_prefactor": 14.1}], "CH3*": [{"step": "CH3* → CH2* + H*", "rev-vdW-DF2": [0.47, 1.75, -4.9, -2.0, 0.1], "r²SCAN+rVV10": [0.65, 1.89, -6.4, -3.1, -0.9], "optB88-vdW": [0.37, 1.79, -5.3, -2.3, -0.1], "RPBE": [0.61, 1.88, -6.2, -3.0, -0.8], "bonds_at_the_saddle": "C–H 1.62 Å", "log10_prefactor": 13.5}, {"step": "CH3* → CH3(g)", "rev-vdW-DF2": [2.46, 2.46, -9.4, -5.0, -2.0], "r²SCAN+rVV10": [2.31, 2.31, -7.8, -3.7, -0.9], "optB88-vdW": [2.5, 2.5, -9.7, -5.3, -2.2], "RPBE": [2.09, 2.09, -5.4, -1.8, 0.8], "log10_prefactor": 16.6}]}, "the_precursor_alone": {"about": "One dose and purge of the precursor on the clean face at 400 °C, in rev-vdW-DF2's simulation.", "gases_given_off_less_taken_up_per_nm2": {"Cu(P(CH3)3)Cp(g)": -15, "P(CH3)3(g)": 15, "AlCp(g)": 7.5, "CpH(g)": 4.0, "H2(g)": 1.3}, "left_on_each_nm2": {"Cu*": 8.2, "cyclo[CCCHCHCH]*": 3.3}, "one_of_its_routes": "Cu(P(CH3)3)Cp(g) → Cu(s) + 2/3 CpH(g) + P(CH3)3(g) + 1/3 cyclo[CCCHCHCH]*", "steps": [{"step": "Cu(P(CH3)3)Cp(g) → Cu(P(CH3)3)(Cp)*", "values": "as above"}, {"step": "Cu(P(CH3)3)(Cp)* → Cu(P(CH3)3)* + (Cp)*", "values": "as above"}, {"step": "Cu(P(CH3)3)* → Cu* + P(CH3)3*", "rev-vdW-DF2": [0.34, 0.83, 3.8, 5.4, 6.4], "r²SCAN+rVV10": [0.5, 0.99, 2.1, 4.0, 5.2], "optB88-vdW": [0.28, 0.77, 4.4, 5.8, 6.8], "RPBE": [0.43, 0.99, 2.1, 3.9, 5.2], "bonds_at_the_saddle": "Cu–P 3.75 Å", "log10_prefactor": 12.6}, {"step": "(Cp)* → cyclo[CCHCHCHCH]* + H*", "times": "1/3", "values": "as above"}, {"step": "cyclo[CCHCHCHCH]* → cyclo[CCCHCHCH]* + H*", "times": "1/3", "rev-vdW-DF2": [0.37, 1.75, -4.1, -1.1, 1.0], "r²SCAN+rVV10": [0.35, 1.67, -3.3, -0.4, 1.6], "optB88-vdW": [0.34, 1.86, -5.4, -2.1, 0.1], "RPBE": [0.5, 1.91, -5.8, -2.5, -0.2], "bonds_at_the_saddle": "C–H 1.76 Å", "log10_prefactor": 14.3}, {"step": "(Cp)* + H* → CpH*", "times": "2/3", "values": "as above"}, {"step": "CpH* → CpH(g)", "times": "2/3", "values": "as above"}, {"step": "P(CH3)3* → P(CH3)3(g)", "values": "as above"}, {"step": "Cu* → Cu(s)", "values": "as above"}]}, "by_thermodynamics": {"about": "Each reactant's most favourable overall reaction by itself or with the film, whatever its rate, among the calculated solids and this network's gases, by rev-vdW-DF2's free energy at 300 °C.", "Cu(P(CH3)3)Cp": {"reaction": "67/5 CuAl(s) + Cu(P(CH3)3)Cp(g) → 8/5 Cu9Al4(s) + 3/2 Al4C3(s) + AlP(s) + 7/2 CH4(g)", "electronic energy, and free energy at 200, 300 and 400 °C with each gas at 1 bar, in eV": {"rev-vdW-DF2": [-5.16, -6.55, -6.78, -7.01], "r²SCAN+rVV10": [-5.78, -7.17, -7.4, -7.63], "optB88-vdW": [-5.94, -7.33, -7.56, -7.79], "RPBE": [-3.46, -4.85, -5.08, -5.31]}, "agreement": "The functionals agree on the sign at 300 °C, where they differ by up to 2.48 eV, or 37% of its mean size."}, "AlH(CH3)2": {"reaction": "AlH(CH3)2(g) → 1/4 Al4C3(s) + H2(g) + 5/4 CH4(g)", "electronic energy, and free energy at 200, 300 and 400 °C with each gas at 1 bar, in eV": {"rev-vdW-DF2": [-1.36, -1.75, -1.82, -1.89], "r²SCAN+rVV10": [-1.48, -1.88, -1.94, -2.01], "optB88-vdW": [-1.33, -1.72, -1.79, -1.85], "RPBE": [-0.99, -1.39, -1.45, -1.52]}, "agreement": "The functionals agree on the sign at 300 °C, where they differ by up to 0.49 eV, or 28% of its mean size."}}, "decomposition_in_the_gas": {"method": "Single points in Gaussian bases in our DFT code, on PBE0-D3(BJ) structures, for the single steps that a search with the learned potential OrbMol-v2 found likeliest. Saddles have transition-state theory's rates, and bonds that break without one a ceiling, from rejoining at every collision. The rates are for 10 Pa of the vapour in 100 Pa of N2, and are forward ones alone, so less is lost where the products rejoin. Surfaces, chains and routes of several steps aren't counted, and can be far faster. Against 5 measured rates of silanes' and aluminium alkyls' eliminations at high pressure, the rates were off by a mean factor of 18.1 in ωB97M-V, 19.8 in PBE0-D3(BJ) and 86.0 in r²SCAN-D4. As free-energy barriers, in ωB97M-V, 8 differences between them of over 0.2 eV (0.68 on average) were 29% off, and 100% had the right sign. So ωB97M-V missed our pass mark (tenfold, with differences under 50% off and 85% right in sign). No transition metal's rate was checked, nor the slowing at low pressure. These rates aren't in the simulation.", "Cu(P(CH3)3)Cp": {"fastest_at_400_°C": "Cu(P(CH3)3)Cp → CuCp + P(CH3)3", "doubts": ["Some of these results are doubtful; see the notes after them."], "log10 of a ceiling on the calculated channels' forward rate per second at 200, 300 and 400 °C": {"ωB97M-V": [-5.2, -1.2, 1.6], "PBE0-D3(BJ)": [-7.0, -2.7, 0.3], "r²SCAN-D4": [-10.7, -5.7, -2.3], "ωB97M(2)": [-9.4, -4.7, -1.4], "CCSD(T)": [-8.1, -3.6, -0.4]}, "notes_on_the_results": {"doubts": ["ωB97M-V's energy of Cu(P(CH3)3)Cp → CuCp + P(CH3)3 is 26 kJ/mol below CCSD(T)'s 240 (both electronic), so the main value is unsure."]}}, "AlH(CH3)2": {"fastest_at_400_°C": "AlH(CH3)2 → AlH(CH3) + CH3", "log10 of a ceiling on the calculated channels' forward rate per second at 200, 300 and 400 °C": {"ωB97M-V": [-20.9, -14.0, -9.5], "PBE0-D3(BJ)": [-19.9, -12.5, -7.8], "r²SCAN-D4": [-18.8, -11.5, -6.9], "ωB97M(2)": [-21.1, -13.9, -9.3], "CCSD(T)": [-20.2, -13.2, -8.7]}, "notes_on_the_results": {"doubts": ["The splitting of Al2H2(CH3)4 or Al3H3(CH3)6 isn't counted as decomposition. In ωB97M-V, under 0.1% of the formula units in 10 Pa are single AlH(CH3)2 at 100 °C, and 99.9% at 400 °C. The total lacks their reactions with each other, and the oligomers' own channels."]}}}}, "simulated_growth": {"about": "Simulated every 25 °C. Growth is the metal's atoms a nm² in the last cycle, and counts from 0.15. It's unlimited, as in chemical vapour deposition, if it's over 30 or if a dose of the precursor by itself still deposits over a quarter as much after 200 to 1,900 s of it, on the shared steps, which lack any traps or routes that this cycle's add. That deposit may then still be changing, by tenfold or more. What one reactant deposits otherwise is named at about that share, and etching is a net loss of the metal. Such rates assume an endless supply of gas. Self-limited growth needn't be saturated, since the cycle may clear the residues that stop a reactant by itself. A window is where growth is self-limited, the metal's share of the deposit is within 9 at.% of the film's, the precursor doesn't go on depositing with its residues, and no foreign solid is named. One is named only if it's favoured at the end of every dose (in unlimited growth, of the precursor's), among the elements and the incomplete set of compounds, nearly all binary, that were calculated. The face also has to hold over one atom a nm² of each of its foreign elements, even if only in whole ligands, so a solid may be favoured within a window too. Of several, the one that gains most for each of its atoms is named, though another may be more stable. Where the cycles swing, and no solid passes that test in all of them, one that passes it in over half of them is named. All four functionals put every checked deposition from a halide, a carbonyl or RuO4 too far uphill, by about half of its enthalpy's mean size, so a lack of growth, or etching, may be false even where they agree.", "doubt": "As the precursor lands, a ligand already lets go of much of its hold on the metal, so its binding includes that, and its first barriers aren't those of the whole molecule. Whether a search finds such a form is partly chance, and can make similar precursors' binding differ by over 2 eV. The precursor's carbon has no sink in the model's main runs, so any that stays shuts the face, and limits the growth by assumption. A lack of deposition by the precursor alone, or a window's upper end, is therefore no sign that it's stable. In the other limit, if its carbon can also become graphite with no barrier, which may be too easy, the precursor alone first goes on depositing at 475 °C in rev-vdW-DF2. Only bare C atoms and chains become graphite, so any other fragments can jam the face, and delay that by over 100 K. In rev-vdW-DF2 at 50 to 400 °C a dose converts or removes nearly all of the main solid in the one layer within reach, so with a deeper reach it might go on.", "rev-vdW-DF2": {"outcomes": {"50 °C": "self-limited growth, off the film's composition; a dose converts or removes nearly all of the main solid within reach, so the amounts may depend on that assumed depth", "75 °C": "growth; a dose converts or removes nearly all of the main solid within reach, so the amounts may depend on that assumed depth; the co-reactant by itself, from the clean face, goes on depositing its own metal", "100 °C": "the cycles deposit an excess of the co-reactant's metal, off the film's composition, with solid C favoured; a dose converts or removes nearly all of the main solid within reach, so the amounts may depend on that assumed depth; the co-reactant by itself, from the clean face, goes on depositing its own metal", "125 °C": "unlimited growth, off the film's composition, with solid C favoured; a dose converts or removes nearly all of the main solid within reach, so the amounts may depend on that assumed depth; the co-reactant by itself, from the clean face, goes on depositing its own metal", "150 to 300 °C": "the cycles deposit an excess of the co-reactant's metal, off the film's composition, with solid C favoured; a dose converts or removes nearly all of the main solid within reach, so the amounts may depend on that assumed depth; the co-reactant by itself, from the clean face, goes on depositing its own metal", "325 to 400 °C": "unlimited growth, off the film's composition, with solid C favoured; a dose converts or removes nearly all of the main solid within reach, so the amounts may depend on that assumed depth; the co-reactant by itself, from the clean face, goes on depositing its own metal", "425 to 650 °C": "the cycles deposit an excess of the co-reactant's metal, off the film's composition, with solid C favoured; a dose converts or removes nearly all of the main solid within reach, so the amounts may depend on that assumed depth; the co-reactant by itself, from the clean face, goes on depositing its own metal"}, "°C": [100, 150, 200, 250, 300, 350, 400], "Cu in a cycle": [29, 22, 25, 30, 30, 30, 30], "Al in a cycle": [78, 1500, 19000, 160000, 840000, 3100000, 4400000], "Cu from the precursor alone, with no sink for its carbon": [0, 0.0064, 0, 0.013, 0, 0, 0], "Cu from the precursor alone, if its residues can form solids, and its carbon graphite, with no barrier": [0, 0.0064, 0, 0.013, 0, 0, 0.012], "atoms from AlH(CH3)2 alone, in one dose after a long exposure of the clean face": [52, 1500, 19000, 160000, 840000, 3100000, 4400000], "C left in broken ligands by its first dose": [0.0089, 0.82, 11, 16, 16, 16, 16]}, "r²SCAN+rVV10": {"outcomes": {"50 to 100 °C": "self-limited growth, off the film's composition", "125 °C": "self-limited growth, off the film's composition; a dose converts or removes nearly all of the main solid within reach, so the amounts may depend on that assumed depth", "150 °C": "growth, with solid C favoured; a dose converts or removes nearly all of the main solid within reach, so the amounts may depend on that assumed depth; the co-reactant by itself, from the clean face, goes on depositing its own metal", "175 to 350 °C": "the cycles deposit an excess of the co-reactant's metal, off the film's composition, with solid C favoured; a dose converts or removes nearly all of the main solid within reach, so the amounts may depend on that assumed depth; the co-reactant by itself, from the clean face, goes on depositing its own metal", "375 to 575 °C": "the cycles deposit an excess of the co-reactant's metal, off the film's composition, with solid Al4C3 favoured; a dose converts or removes nearly all of the main solid within reach, so the amounts may depend on that assumed depth; the co-reactant by itself, from the clean face, goes on depositing its own metal", "600 to 650 °C": "the cycles deposit an excess of the co-reactant's metal, off the film's composition, with solid C favoured; a dose converts or removes nearly all of the main solid within reach, so the amounts may depend on that assumed depth; the co-reactant by itself, from the clean face, goes on depositing its own metal"}, "°C": [100, 150, 200, 250, 300, 350, 400], "Cu in a cycle": [15, 27, 24, 24, 26, 26, 26], "Al in a cycle": [5.1, 28, 310, 4600, 37000, 210000, 940000], "Cu from the precursor alone, with no sink for its carbon": [0, 0.015, 0.019, 0, 0, 0, 0], "Cu from the precursor alone, if its residues can form solids, and its carbon graphite, with no barrier": [0, 0.015, 0.019, 0, 0, 0, 0.022], "atoms from AlH(CH3)2 alone, in one dose after a long exposure of the clean face": [0.27, 11, 300, 4600, 37000, 210000, 940000], "C left in broken ligands by its first dose": [0, 0.045, 1.9, 12, 16, 16, 16]}, "optB88-vdW": {"outcomes": {"50 °C": "self-limited growth, off the film's composition", "75 °C": "self-limited growth, off the film's composition; a dose converts or removes nearly all of the main solid within reach, so the amounts may depend on that assumed depth", "100 °C": "growth; a dose converts or removes nearly all of the main solid within reach, so the amounts may depend on that assumed depth; the co-reactant by itself, from the clean face, goes on depositing its own metal", "125 °C": "unlimited growth, off the film's composition, with solid C favoured; a dose converts or removes nearly all of the main solid within reach, so the amounts may depend on that assumed depth; the co-reactant by itself, from the clean face, goes on depositing its own metal", "150 °C": "the cycles deposit an excess of the co-reactant's metal, off the film's composition, with solid C favoured; a dose converts or removes nearly all of the main solid within reach, so the amounts may depend on that assumed depth; the co-reactant by itself, from the clean face, goes on depositing its own metal", "175 °C": "unlimited growth, off the film's composition, with solid C favoured; a dose converts or removes nearly all of the main solid within reach, so the amounts may depend on that assumed depth; the co-reactant by itself, from the clean face, goes on depositing its own metal", "200 to 250 °C": "the cycles deposit an excess of the co-reactant's metal, off the film's composition, with solid C favoured; a dose converts or removes nearly all of the main solid within reach, so the amounts may depend on that assumed depth; the co-reactant by itself, from the clean face, goes on depositing its own metal", "275 to 500 °C": "unlimited growth, off the film's composition, with solid C favoured; a dose converts or removes nearly all of the main solid within reach, so the amounts may depend on that assumed depth; the co-reactant by itself, from the clean face, goes on depositing its own metal", "525 to 650 °C": "the cycles deposit an excess of the co-reactant's metal, off the film's composition, with solid C favoured; a dose converts or removes nearly all of the main solid within reach, so the amounts may depend on that assumed depth; the co-reactant by itself, from the clean face, goes on depositing its own metal"}, "°C": [100, 150, 200, 250, 300, 350, 400], "Cu in a cycle": [26, 26, 29, 29, 31, 32, 32], "Al in a cycle": [30, 280, 3900, 37000, 220000, 790000, 2200000], "Cu from the precursor alone, with no sink for its carbon": [0, 0, 0, 0, 0.0051, 0.0067, 0], "Cu from the precursor alone, if its residues can form solids, and its carbon graphite, with no barrier": [0, 0, 0, 0, 0.0052, 0.0099, 0], "atoms from AlH(CH3)2 alone, in one dose after a long exposure of the clean face": [9.0, 270, 4100, 38000, 220000, 790000, 2200000], "still_changing_in_the_last_cycle": "150 °C", "C left in broken ligands by its first dose": [0.01, 0.92, 12, 16, 16, 16, 16]}, "RPBE": {"outcomes": {"50 °C": "the cycles deposit an excess of the co-reactant's metal; the co-reactant by itself, from the clean face, goes on depositing its own metal", "75 °C": "growth, off the film's composition; the co-reactant by itself, from the clean face, goes on depositing its own metal", "100 °C": "the cycles deposit an excess of the co-reactant's metal, off the film's composition; the co-reactant by itself, from the clean face, goes on depositing its own metal", "125 to 175 °C": "the cycles deposit an excess of the co-reactant's metal, off the film's composition; a dose converts or removes nearly all of the main solid within reach, so the amounts may depend on that assumed depth; the co-reactant by itself, from the clean face, goes on depositing its own metal", "200 to 225 °C": "the cycles deposit an excess of the co-reactant's metal, off the film's composition, with solid C favoured; a dose converts or removes nearly all of the main solid within reach, so the amounts may depend on that assumed depth; the co-reactant by itself, from the clean face, goes on depositing its own metal", "250 to 300 °C": "the cycles deposit an excess of the co-reactant's metal, off the film's composition; a dose converts or removes nearly all of the main solid within reach, so the amounts may depend on that assumed depth; the co-reactant by itself, from the clean face, goes on depositing its own metal", "325 to 650 °C": "the cycles deposit an excess of the co-reactant's metal, off the film's composition, with solid C favoured; a dose converts or removes nearly all of the main solid within reach, so the amounts may depend on that assumed depth; the co-reactant by itself, from the clean face, goes on depositing its own metal"}, "°C": [100, 150, 200, 250, 300, 350, 400], "Cu in a cycle": [4.0, 16, 19, 21, 21, 21, 21], "Al in a cycle": [40, 870, 7200, 33000, 130000, 210000, 210000], "Cu from the precursor alone, with no sink for its carbon": [0.005, 0.0086, 0, 0, 0.019, 0, 0], "Cu from the precursor alone, if its residues can form solids, and its carbon graphite, with no barrier": [0.005, 0.0086, 0, 0, 0.019, 0, 0], "atoms from AlH(CH3)2 alone, in one dose after a long exposure of the clean face": [44, 880, 7200, 33000, 130000, 210000, 210000], "C left in broken ligands by its first dose": [0, 0.6, 4.8, 7.0, 7.0, 6.0, 5.7]}, "rev-vdW-DF2, if every adsorbate crowds every other": {"50 to 75 °C": "self-limited growth, off the film's composition", "100 to 125 °C": "self-limited growth, off the film's composition; a dose converts or removes nearly all of the main solid within reach, so the amounts may depend on that assumed depth", "150 °C": "self-limited growth, with solid C favoured; a dose converts or removes nearly all of the main solid within reach, so the amounts may depend on that assumed depth", "175 to 200 °C": "growth, with solid C favoured; a dose converts or removes nearly all of the main solid within reach, so the amounts may depend on that assumed depth; the co-reactant by itself, from the clean face, goes on depositing its own metal", "225 °C": "growth, off the film's composition, with solid C favoured; a dose converts or removes nearly all of the main solid within reach, so the amounts may depend on that assumed depth; the co-reactant by itself, from the clean face, goes on depositing its own metal", "250 to 350 °C": "the cycles deposit an excess of the co-reactant's metal, off the film's composition, with solid C favoured; a dose converts or removes nearly all of the main solid within reach, so the amounts may depend on that assumed depth; the co-reactant by itself, from the clean face, goes on depositing its own metal", "375 to 550 °C": "unlimited growth, off the film's composition, with solid C favoured; a dose converts or removes nearly all of the main solid within reach, so the amounts may depend on that assumed depth; the co-reactant by itself, from the clean face, goes on depositing its own metal", "575 to 650 °C": "the cycles deposit an excess of the co-reactant's metal, off the film's composition, with solid C favoured; a dose converts or removes nearly all of the main solid within reach, so the amounts may depend on that assumed depth; the co-reactant by itself, from the clean face, goes on depositing its own metal"}}, "one_simulated_cycle": {"about": "Cycle 100 of rev-vdW-DF2's simulation at 50 °C, on each nm². Only the largest amounts are given.", "doses": [{"dose": "Cu(P(CH3)3)Cp", "gases_given_off_less_taken_up": {"Cu(P(CH3)3)Cp(g)": -23, "P(CH3)3(g)": 23, "CpH(g)": 14, "Al(CH3)2Cp(g)": 4.5, "Al(CH3)3(g)": 0.096, "H2(g)": 0.075, "[AlH(CH3)2]2(g)": 0.071}, "left_after_its_purge": {"Cu*": 8.1, "(Cp)*": 3.2, "Al(CH3)2(Cp)*": 0.99, "Al(CH3)(Cp)*": 0.6}, "change_in_solids": {"Cu3Al(s)": 6.4, "Cu(s)": 5.9, "Cu9Al4(s)": -1.1, "CuAl(s)": -0.5}}, {"dose": "AlH(CH3)2", "gases_given_off_less_taken_up": {"Al(CH3)3(g)": 22, "[AlH(CH3)2]2(g)": -19, "H2(g)": 14, "Al(CH3)2Cp(g)": 4.5, "AlH(CH3)2(g)": -2.2, "[AlH(CH3)2]3(g)": -0.7, "CpH(g)": 0.37}, "left_after_its_purge": {"AlH2(CH3)*": 5.6, "CH3*": 4.1, "AlH(CH3)*": 2.5, "H*": 0.5}, "change_in_solids": {"Cu3Al(s)": -6.4, "Cu(s)": -5.9, "Cu9Al4(s)": 3.5, "CuAl(s)": 1.6}}]}, "simulated_window_up_to_400_°C": {"rev-vdW-DF2": "none", "r²SCAN+rVV10": "none", "optB88-vdW": "none", "RPBE": "none", "agreement": "No functional has one.", "rev-vdW-DF2, if every adsorbate crowds every other": "none", "self-limited growth, without the window's other conditions": {"rev-vdW-DF2": "50 °C", "r²SCAN+rVV10": "50 to 125 °C", "optB88-vdW": "50 to 75 °C", "RPBE": "none"}}}